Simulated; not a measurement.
{"formula": "(NH4)2CuBr4·2H2O", "space_group": "P4_2/mnm", "property": "effective masses", "method": {"name": "r²SCAN+rVV10 without spin–orbit coupling or phonons, as the bare bands' conductivity masses, averaged over each edge's carriers at 300 K", "program": "The DFT code and BoltzTraP2 26.3.1", "known_error": "We have no test on magnets or on crystals of molecules or on bands as narrow as its electrons', whose masses depend strongly on the functional, and whose real carriers often hop as small polarons."}, "notes": ["A carrier's mass is the harmonic mean over directions.", "The distance to the next band is the least at one k-point, among the states within 0.1 eV of the edge.", "A density-of-states mass is that of one band with both spins which would hold as many carriers.", "The moments are held in their order, which a real crystal may have lost at 300 K. Another order, even of nearly the same energy, can halve or double a heavy mass.", "The remaining notes are on the crystal's structure and ground state.", "r²SCAN binds monovalent Cu in oxides too weakly against divalent Cu and the metal, by about 0.1 eV for each Cu atom in our test against measurement. So it makes Cu₂O unstable against CuO and Cu, though the real one is stable. r²SCAN binds monovalent Cu in halides too weakly against divalent Cu and the metal, by 0.3 to 0.5 eV for each Cu atom in our tests against measurement. So it makes the real CuCl, CuBr and CuI unstable, and halides with less Cu too stable.", "Without a U, the gap in r²SCAN+rVV10 of a compound with moments on an open d shell can be several times too narrow.", "r²SCAN+rVV10 can choose the wrong magnetic order, or give one to a crystal that really has none."], "caution": "Some of these results are doubtful; see the notes after them.", "values": {"electron_mass_mₑ": 34, "electron_masses_by_direction_mₑ": {"in the ab plane": 41, "along c": 25}, "electron_density_of_states_mass_mₑ": 13, "effective_density_of_conduction_states_at_300_K_per_cm3": 1.1e+21, "conduction_bottom_at": "A", "distance_to_the_next_conduction_band_of_its_spin_eV": 0.0, "distance_to_the_conduction_bottom_of_the_other_spin_eV": 2.99, "hole_mass_mₑ": 1.6, "hole_masses_by_direction_mₑ": {"in the ab plane": 1.4, "along c": 2.5}, "hole_density_of_states_mass_mₑ": 0.95, "effective_density_of_valence_states_at_300_K_per_cm3": 2.3e+19, "valence_top_at": "Γ", "distance_to_the_next_valence_band_of_its_spin_eV": 0.21, "distance_to_the_valence_top_of_the_other_spin_eV": 0.34}, "structure": {"cell": {"a": 7.852, "c": 8.204}, "sites": [["N", "4d", 0, 0.5, 0.25], ["H", "8j", 0.0716, 0.0716, 0.3055], ["H", "16k", 0.0794, 0.5718, 0.1777], ["Cu", "2a", 0, 0, 0], ["O", "4e", 0, 0, 0.2361], ["Br", "4f", 0.2181, 0.2181, 0], ["Br", "4g", 0.2792, 0.7208, 0]], "relaxed_in": "r²SCAN+rVV10", "starting_structure": "a measured one from the Crystallography Open Database"}, "ground_state": {"method": "r²SCAN+rVV10", "program": "dft", "energy_above_hull_meV_per_atom": 6, "magnetic_order": "ferromagnetic"}, "notes_on_the_results": {"notes": ["Two bands of one spin meet at the conduction bottom, to within 5 meV.", "HSE06 puts the conduction bottom at Γ, so the electrons' masses may differ from these.", "The gap of these bands, 1.20 eV, is well under HSE06's, 2.81, but HSE06 can overstate the gaps of such compounds, so either may be the nearer."]}, "run_times": {"this_property": ["r²SCAN+rVV10 single point with band energies, 5 runs (42 atoms, 96 k-points, spin-polarised): from 24 s (bands at 49 k-points) to 94 s (bands at 320 k-points) on 16 vCPUs (Intel Xeon), summing to 4.4 min.", "BoltzTraP2, band interpolation and Boltzmann transport (42 atoms, 9 bands, 125 irreducible k-points): 5 s on 4 vCPUs (Intel Xeon).", "Together these used 70 vCPU-minutes."]}}